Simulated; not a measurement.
{"formula": "RuIn3", "space_group": "P4_2/mnm", "property": "formation and cohesive energy", "units": {"formation energy": "eV per atom", "cohesive energy": "eV per atom"}, "notes": ["These energies are for 0 K, without zero-point motion, and without spin–orbit coupling unless their method names it.", "The starting structure is a calculated one from the Materials Project, with 16 atoms in the primitive cell.", "A method without structure_from relaxed the crystal itself. Its time sums all of its runs on this crystal, with any search of magnetic orders. A method with structure_from starts from that ground state, whose runs its time leaves out, and so does one with relaxed_again_from, which then relaxes the crystal by its own method. Runs on elements and free atoms, which many crystals share, are mostly left out too. Machines differ, so like runs' times can differ severalfold. K-points are counted before symmetry."], "calculated": {"the local density approximation": [{"method": "LDA", "program": "our DFT code", "notes": ["Its PAW files were made for PBE, and in tests two programs' LDA formation energies typically differed by 0.01 eV per atom, and by 0.02 in oxides."], "values": {"formation energy": -0.162}, "vCPU_hours": 0.16, "longest_run": "Our DFT code, LDA single point with band energies (16 atoms, 108 k-points, bands at 60 k-points): 17 s on 16 vCPUs (AMD EPYC)"}], "GGAs": [{"method": "AM05", "program": "VASP 6.6.1", "values": {"formation energy": -0.143}}, {"method": "BLYP", "program": "our DFT code", "values": {"formation energy": -0.129}, "vCPU_hours": 0.11, "longest_run": "Our DFT code, BLYP relaxation (16 atoms, 48 k-points, 6 steps): 16 s on 4 vCPUs (AMD EPYC)"}, {"method": "PBE", "program": "VASP 6.6.1", "values": {"formation energy": -0.139}}, {"method": "PBE", "program": "our DFT code", "values": {"formation energy": -0.141}, "vCPU_hours": 0.11, "longest_run": "Our DFT code, PBE single point with band energies (16 atoms, 54 k-points, bands at 60 k-points): 16 s on 4 vCPUs (AMD EPYC)"}, {"method": "PBEsol", "program": "our DFT code", "values": {"formation energy": -0.15}, "vCPU_hours": 0.16, "longest_run": "Our DFT code, PBEsol single point with band energies (16 atoms, 108 k-points, bands at 60 k-points): 16 s on 16 vCPUs (Intel Xeon)"}, {"method": "PBEsol", "program": "VASP 6.6.1", "values": {"formation energy": -0.15}}, {"method": "revPBE", "program": "our DFT code", "values": {"formation energy": -0.135}, "vCPU_hours": 0.11, "longest_run": "Our DFT code, revPBE relaxation (16 atoms, 48 k-points, 5 steps): 16 s on 4 vCPUs (AMD EPYC)"}, {"method": "RPBE", "program": "our DFT code", "values": {"formation energy": -0.133}, "vCPU_hours": 0.11, "longest_run": "Our DFT code, RPBE single point with band energies (16 atoms, 54 k-points, bands at 44 k-points): 19 s on 4 vCPUs (AMD EPYC)"}], "GGAs with dispersion forces": [{"method": "BEEF-vdW", "program": "VASP 6.6.1", "values": {"formation energy": -0.109}}, {"method": "optB86b-vdW", "program": "VASP 6.6.1", "values": {"formation energy": -0.121}}, {"method": "optB88-vdW", "program": "VASP 6.6.1", "values": {"formation energy": -0.121}}, {"method": "PBE+D3", "program": "our DFT code", "values": {"formation energy": -0.119}, "vCPU_hours": 0.17, "longest_run": "Our DFT code, PBE+D3 single point with band energies (16 atoms, 108 k-points, bands at 60 k-points): 16 s on 16 vCPUs (AMD EPYC)"}, {"method": "rev-vdW-DF2", "program": "VASP 6.6.1", "values": {"formation energy": -0.118}}, {"method": "revPBE+D3", "program": "our DFT code", "values": {"formation energy": -0.09}, "vCPU_hours": 0.17, "longest_run": "Our DFT code, revPBE+D3 single point with band energies (16 atoms, 108 k-points, bands at 60 k-points): 16 s on 16 vCPUs (AMD EPYC)"}, {"method": "rVV10", "program": "VASP 6.6.1", "values": {"formation energy": -0.094}}, {"method": "vdW-DF-cx", "program": "VASP 6.6.1", "values": {"formation energy": -0.12}}, {"method": "vdW-DF2", "program": "VASP 6.6.1", "values": {"formation energy": -0.055}}, {"method": "vdW-DF3-opt2", "program": "VASP 6.6.1", "values": {"formation energy": -0.119}}], "meta-GGAs": [{"method": "LAK", "program": "VASP 6.6.1", "values": {"formation energy": -0.281}}, {"method": "MS2", "program": "VASP 6.6.1", "values": {"formation energy": -0.182}}, {"method": "revTPSS", "program": "VASP 6.6.1", "notes": ["In our tests this functional took one or more elements, which it isn't run on, to energies that seem too low by over 0.1 eV per atom. A compound could do the same."], "values": {"formation energy": -0.135}}, {"method": "r²SCAN", "program": "our DFT code", "values": {"formation energy": -0.243, "cohesive energy": 3.62}, "vCPU_hours": 0.18, "longest_run": "Our DFT code, r²SCAN relaxation (16 atoms, 48 k-points, 4 steps): 18 s on 4 vCPUs (AMD EPYC)"}, {"method": "r²SCAN", "program": "VASP 6.6.1", "values": {"formation energy": -0.242, "cohesive energy": 3.61}}, {"method": "r²SCAN", "program": "ABINIT 10.8.3", "values": {"formation energy": -0.244}}, {"method": "r²SCAN+D3", "program": "our DFT code", "values": {"formation energy": -0.232}, "vCPU_hours": 0.21, "longest_run": "Our DFT code, r²SCAN+D3 single point (16 atoms, 128 k-points): 17 s on 4 vCPUs (AMD EPYC)"}, {"method": "r²SCAN+D4", "program": "our DFT code", "values": {"formation energy": -0.239}, "vCPU_hours": 0.23, "longest_run": "Our DFT code, r²SCAN+D4 single point with band energies (16 atoms, 108 k-points, bands at 60 k-points): 20 s on 16 vCPUs (Intel Xeon)"}, {"method": "r²SCAN+rVV10", "program": "our DFT code", "values": {"formation energy": -0.229, "cohesive energy": 3.89}, "vCPU_hours": 0.23, "longest_run": "Our DFT code, r²SCAN+rVV10 single point with band energies (16 atoms, 108 k-points, bands at 60 k-points): 59 s on 4 vCPUs (Intel Xeon Platinum 8488C)"}, {"method": "SCAN", "program": "VASP 6.6.1", "values": {"formation energy": -0.261}}], "hybrid functionals": [{"method": "B3LYP", "program": "our DFT code", "values": {"formation energy": -0.295}, "vCPU_hours": 2.2, "longest_run": "Our DFT code, B3LYP single point (16 atoms, 3×3×3 k-mesh, spin-polarised): 2.6 min on 16 vCPUs (AMD EPYC)"}, {"method": "HSE06", "program": "our DFT code", "values": {"formation energy": -0.291}, "vCPU_hours": 1.7, "longest_run": "Our DFT code, HSE06 single point (16 atoms, 3×3×3 k-mesh, spin-polarised): 1.8 min on 16 vCPUs (AMD EPYC)"}, {"method": "HSE06", "program": "VASP 6.6.1", "values": {"formation energy": -0.308}}, {"method": "HSE06+D3", "program": "our DFT code", "values": {"formation energy": -0.27}, "vCPU_hours": 2.7, "longest_run": "Our DFT code, HSE06+D3 single point (16 atoms, 32 k-points, spin-polarised): 4.3 min on 16 vCPUs (AMD EPYC)"}, {"method": "HSEsol", "program": "our DFT code", "values": {"formation energy": -0.298}, "vCPU_hours": 4.1, "longest_run": "Our DFT code, HSEsol relaxation (16 atoms, 3×3×3 k-mesh, 6 steps): 5.3 min on 16 vCPUs (AMD EPYC)"}, {"method": "PBE0", "program": "our DFT code", "values": {"formation energy": -0.337}, "vCPU_hours": 2.3, "longest_run": "Our DFT code, PBE0 single point (16 atoms, 3×3×3 k-mesh, spin-polarised): 3.6 min on 16 vCPUs (AMD EPYC)"}, {"method": "r²SCAN0", "program": "our DFT code", "values": {"formation energy": -0.414}, "vCPU_hours": 3.2, "longest_run": "Our DFT code, r²SCAN0 single point (16 atoms, 3×3×3 k-mesh, spin-polarised): 3.9 min on 16 vCPUs (Intel Xeon)"}, {"method": "r²SCANh", "program": "our DFT code", "values": {"formation energy": -0.31}, "vCPU_hours": 2.3, "longest_run": "Our DFT code, r²SCANh single point (16 atoms, 3×3×3 k-mesh, spin-polarised): 4.0 min on 16 vCPUs (AMD EPYC)"}]}, "without_a_value": [{"methods": ["r²SCAN-L in VASP"], "why": "Our set-up doesn't run it."}, {"methods": ["OFR2 in VASP"], "why": "Our set-up doesn't run it."}], "notes_on_the_results": {"notes_on_several_methods": [{"methods": ["PBE+D3", "revPBE+D3", "rVV10", "r²SCAN+D3", "r²SCAN+D4", "HSE06+D3"], "note": "Its formation energy is from hcp Ru (space group P6_3/mmc) and fcc In (space group Fm-3m, not its usual form)."}]}}